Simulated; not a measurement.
{"formula": "BTe", "space_group": "R-3m", "property": "refractive index and optical absorption", "method": {"name": "r²SCAN+rVV10 by independent particles, moved to HSE06's gap, without excitons, local fields, phonons or spin–orbit coupling", "program": "dft", "known_error": "In our tests on 54 crystals with direct gaps over 1.2 eV, it missed the refractive index measured below the gap by 3% on average, while Abbe numbers were about a quarter too high, and absorption near the edge was often only half the measured."}, "notes": ["Local fields would lower the index and the absorption most for light polarised perpendicular to its layers. In our tests on four layered semiconductors, that index less the one within the layers was 0.2 to 0.6 too high, so a large birefringence may be half the real one, and a small one many times too small or of the wrong sign. If p, d or f levels of Te form a band edge, spin–orbit coupling mixes them, which can brighten a weak or forbidden transition, though not one that parity forbids.", "The onsets share the error of HSE06's gap. In our tests on 150 semiconductors to which it gave 1 to 4 eV, HSE06 missed the measured gap by 0.3 eV on average, and was up to about 1 eV too narrow in ionic ones.", "Coordinates of k are in the reciprocal axes of the conventional cell.", "The remaining notes are on the crystal's structure and ground state.", "The gap in r²SCAN+rVV10 is typically 20 to 30% too narrow, by our tests.", "With spin–orbit coupling a gap in r²SCAN+rVV10 is usually too narrow, so it needn't be nearer the real one than the gap without."], "caution": "Some of these results are doubtful; see the notes after them.", "structure": {"cell": {"a": 3.572, "c": 22.511}, "sites": [["B", "6c", 0, 0, 0.0372], ["Te", "6c", 0, 0, 0.2507]], "relaxed_in": "r²SCAN+rVV10", "starting_structure": "a guess, made by putting other elements into a known structure and scaling its cell"}, "values": {"refractive_index_at_long_wavelengths": 2.92, "electronic_permittivity": 8.52, "refractive_index_at_589_nm": 3.15, "refractive_index_at_589_nm_by_polarisation": {"across c": 3.36, "along c": 2.68}, "birefringence_at_long_wavelengths": 0.56, "birefringence_at_589_nm": 0.677, "abbe_number": null, "onset_of_direct_absorption_at_1_per_μm_eV": 3.44, "onset_above_band_gap_eV": 1.34, "onset_of_direct_absorption_at_10_per_μm_eV": 3.54, "direct_absorption_at_589_nm_per_μm": 0, "efficiency_of_an_ideal_solar_cell_0.5_μm_thick_by_direct_absorption_percent": 0.9}, "ground_state": {"method": "r²SCAN+rVV10", "program": "dft", "energy_above_hull_meV_per_atom": 130, "magnetic_order": "none"}, "notes_on_the_results": {"notes": ["Every transition is moved up by 0.63 eV, which makes the least direct gap 3.29 eV, as in HSE06. The band gap in HSE06 is 2.10 eV, and without phonons nothing is absorbed between the two.", "The transition across r²SCAN+rVV10's least direct gap, at the zone-boundary point k = (0, 0, 1.5), is forbidden or nearly so: its Kane energy 2|p|²/m is under 0.01 eV. The first transition at that point whose mean Kane energy is 1 eV or more lies 0.40 eV higher.", "Up to 10 eV, the mean ε₂, smoothed, has peaks of 13 at 4.1 eV and 18 at 5.1 eV.", "The mean index rises by 0.2023 from 656 to 486 nm, for an Abbe number of 10.6, which doesn't count, since with phonons the crystal would absorb some of that light across its indirect gap.", "Sunlight (AM1.5G) offers 12.5 mA/cm² above the band gap of 2.10 eV, of which a film 500 nm thick on a mirror, with no reflection at its front, absorbs 0.6 by direct transitions. With only the radiative loss of a perfect absorber with that gap, a film's efficiency would be 0.9%. With so indirect a gap a real film also absorbs with a phonon's help, as silicon does, and could be far more efficient.", "Spin–orbit coupling, which is left out, narrows the least direct gap by 0.18 eV, and may move the onsets by as much."]}, "run_times": {"this_property": ["HSE06 single point with band energies (4 atoms, 121 k-points, bands at 5 k-points): 9 s on 16 vCPUs (AMD EPYC).", "r²SCAN+rVV10 single point with independent-particle optics, 2 runs (4 atoms, 242 k-points): 6 s (1 k-point for the optics, 9 empty bands) and 53 s (17 empty bands) on 4 vCPUs (AMD EPYC).", "Together these used 6.3 vCPU-minutes."]}}